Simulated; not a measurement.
{"material": "amorphous SiO₂/largely crystalline HfO₂ with an oxide layer of 50% Cs and 50% Tl", "family": "dipole layers between amorphous silica and largely crystalline hafnia", "design": {"dopant": "Tl", "codopant": "Cs", "share": 50}, "added_cations_1e14_per_cm2": {"Cs": 3.63, "Tl": 3.63}, "method": "Learned potentials made this structure. NEP89 quenched the two films, and PET-MAD relaxed them, and then, with every mass set to 25 u, melted the middle of the stack at 5000 K, held it at 3200 K for 4.5 ps, cooled it to 1400 K in 9 ps and then to 100 K, and relaxed it. r²SCAN at 500 eV (PAW, Γ point, dipole correction) then relaxed it for up to 12 steps, towards 0.12 eV/Å. Atoms tagged 0 stayed where the potentials put them, and those tagged 2 moved as one body. The undoped stacks' and crystalline oxides' values were calculated beforehand in the DFT code, with the same PAW files. A threshold shift is the vacuum step of a blank, which is the same stack with a layer of HfO₂, less this stack's.", "check_against_measurements": "This method missed its check: for six elements, differences between mean shifts were 0.32 V off, where 0.25 was allowed and predicting no change gives 0.44. That supports a large change's direction, and not its size. The other quantities are unchecked. No measured shift was compared for Cs. No measured shift was compared for Tl.", "limits": "There is no silicon channel, gate metal or fixed charge, and the layer was put at the interface by hand. The potentials have no explicit long-range electrostatics. PET-MAD's energies favour large dipoles more than r²SCAN's do, so it probably exaggerates differences between layers. The slab's free faces can set its gap. The melt's height is fixed by an assumed volume for each oxide, which the added thickness mostly repeats.", "note": "This is one small glass. Its step scatters from glass to glass by 0.6 to 1.2 V, depending on the layer, so only the mean of many is a prediction. A state's shares are as the DFT code divides it among the atoms, and another division would give other shares.", "zero_of_the_shifts": "The blank only adds HfO₂ to HfO₂, which should shift nothing, yet its vacuum step lies 0.26 ± 0.05 V from that of the stack with no layer, for an unknown cause. So the zero of these shifts is unsure by about that much, and those from the blank were mostly more negative than the measured ones.", "threshold_shift_of_all_cells_V": {"mean": -1.722, "standard_error": 0.103, "cells": 122, "mean_from_the_stack_with_no_layer": -1.457}, "r2SCAN": {"vacuum_step_hafnia_less_silica_eV": 0.288, "slab_gap_eV": 3.589, "highest_filled_state_shares": {"O": 0.95, "Si": 0.0, "Hf": 0.05, "Cs": 0.0, "Tl": 0.0}, "lowest_empty_state_shares": {"O": 0.34, "Si": 0.03, "Hf": 0.03, "Cs": 0.09, "Tl": 0.51}, "threshold_shift_V": -1.881, "largest_force_left_eV_per_angstrom": 0.091, "dopants": {"Cs": {"effective_coordination_number": 5.47, "oxygen_bond_angstrom": 3.075, "share_of_its_oxygens_on_Si": 0.25, "share_of_its_oxygens_on_Hf": 0.79}, "Tl": {"effective_coordination_number": 3.35, "oxygen_bond_angstrom": 2.555, "share_of_its_oxygens_on_Si": 0.07, "share_of_its_oxygens_on_Hf": 1.0}}, "Si_O_Si_bridges": 48, "oxygens_on_one_Si": 1, "O_O_bonds": 0}, "structure_from_the_learned_potentials": {"cell_angstrom": [10.5, 10.5, 30.0], "elements": "O O O Si O O Si O O Si Si Si O O Si Si O Si O Si O Si Si Si O O Si O Si O O O Si Si O O Si O O Si O O Si O O O O O O O O O O Si O Si Si O O Si O O O O O O O O Si O O O O O O O Hf Hf Hf Hf Hf Hf O Hf O Hf O O O O Hf O Hf O O O Hf O O Hf O O O O O O Hf Hf O O O O Hf Hf O O O O O O O O O O Hf O O O O O Hf Hf Hf Hf O Hf O Hf O O O O O Hf Cs Tl O O Cs Cs Tl O Cs Tl Tl O", "tags": "100100001000001110111101111100100010100001000010111100110001100001110101211222212111111212221122221122111111212121212111212221212211222212121221111111111111", "positions_angstrom": [[1.171, 10.093, 12.76], [1.394, 6.51, 7.533], [8.62, 4.161, 5.275], [0.609, 6.372, 10.955], [8.257, 10.079, 8.815], [5.277, 7.773, 5.747], [3.845, 8.242, 6.315], [9.301, 0.424, 6.714], [3.92, 6.724, 12.114], [4.896, 7.31, 9.026], [1.675, 0.043, 8.901], [8.517, 4.153, 8.403], [9.757, 8.275, 7.447], [2.667, 0.768, 7.864], [8.385, 10.019, 10.451], [7.078, 2.335, 11.144], [5.719, 2.196, 12.072], [6.628, 7.547, 6.601], [4.416, 5.874, 9.674], [2.552, 0.026, 11.974], [4.047, 2.126, 10.014], [7.688, 7.914, 12.682], [4.367, 3.67, 6.318], [4.661, 8.191, 11.902], [9.975, 9.755, 10.786], [10.075, 5.282, 11.601], [8.469, 5.099, 11.284], [0.873, 7.65, 11.925], [2.022, 5.938, 6.15], [6.277, 7.185, 8.168], [7.583, 8.856, 11.238], [3.202, 4.806, 6.184], [3.911, 0.792, 6.853], [8.727, 9.536, 7.365], [6.522, 2.646, 9.643], [3.847, 7.892, 7.919], [0.035, 9.052, 12.143], [3.892, 2.138, 5.895], [4.679, 3.568, 7.907], [0.535, 7.675, 8.253], [0.061, 2.708, 6.444], [7.923, 3.609, 11.745], [7.195, 4.681, 5.946], [7.486, 8.92, 6.533], [1.434, 8.998, 8.497], [0.747, 5.16, 5.433], [7.668, 7.403, 14.287], [3.81, 9.864, 6.072], [10.496, 6.986, 9.613], [7.936, 0.973, 11.089], [5.914, 8.166, 12.929], [3.124, 1.529, 12.38], [7.202, 4.192, 7.484], [10.064, 4.243, 6.095], [7.754, 6.372, 11.956], [3.591, 5.549, 11.031], [5.148, 2.332, 8.836], [7.341, 6.294, 5.884], [0.371, 0.977, 8.7], [4.188, 2.485, 11.577], [2.243, 0.048, 10.404], [2.702, 7.331, 5.561], [9.688, 4.899, 7.546], [8.979, 2.593, 8.52], [5.714, 4.137, 5.468], [1.998, 5.572, 10.754], [3.9, 4.096, 11.73], [8.264, 5.046, 9.699], [9.943, 1.676, 7.568], [3.683, 9.418, 12.327], [5.21, 1.019, 7.849], [4.978, 8.307, 10.308], [10.011, 0.886, 24.725], [0.972, 3.349, 16.273], [8.189, 9.102, 19.073], [1.262, 3.279, 22.709], [3.014, 4.696, 23.19], [1.262, 2.033, 24.297], [8.267, 7.278, 24.3], [7.364, 5.749, 17.687], [6.514, 4.697, 23.189], [8.998, 0.48, 19.476], [5.95, 9.635, 15.817], [8.001, 7.938, 20.634], [6.974, 7.745, 17.193], [2.952, 6.811, 17.776], [1.694, 5.337, 18.874], [8.273, 8.527, 22.717], [9.907, 9.9, 21.028], [1.263, 5.806, 22.909], [10.014, 9.942, 23.203], [1.265, 8.528, 22.716], [1.257, 5.94, 20.691], [3.407, 7.301, 20.165], [10.018, 8.574, 24.679], [3.013, 8.576, 24.673], [8.263, 2.031, 24.295], [3.011, 3.329, 24.665], [0.356, 0.239, 18.789], [8.413, 4.013, 20.116], [10.012, 3.327, 24.67], [4.762, 0.558, 22.906], [8.204, 2.034, 20.365], [4.06, 7.536, 16.212], [6.045, 7.317, 20.489], [0.236, 7.549, 20.22], [4.801, 5.672, 20.379], [1.198, 9.273, 19.979], [4.765, 5.81, 22.902], [6.538, 9.716, 21.1], [6.511, 3.327, 24.661], [10.147, 4.84, 21.089], [3.011, 9.944, 23.199], [6.658, 9.696, 17.665], [3.018, 6.133, 24.718], [6.442, 4.592, 21.044], [8.265, 0.554, 22.91], [4.606, 5.586, 18.434], [3.054, 4.871, 21.113], [8.242, 6.243, 19.55], [3.013, 0.888, 24.721], [9.868, 3.598, 18.76], [1.261, 0.556, 22.912], [4.76, 3.284, 22.706], [6.512, 9.945, 23.198], [7.842, 0.771, 17.784], [6.515, 6.134, 24.717], [4.984, 9.755, 18.703], [8.269, 3.279, 22.708], [8.266, 5.807, 22.906], [5.962, 7.602, 15.423], [4.701, 8.932, 20.528], [4.761, 2.034, 24.291], [4.766, 7.28, 24.296], [10.014, 6.132, 24.722], [10.014, 4.694, 23.194], [1.56, 6.194, 16.523], [1.265, 7.279, 24.301], [2.925, 9.915, 20.963], [6.516, 8.576, 24.67], [7.14, 3.996, 18.499], [4.764, 8.532, 22.714], [6.51, 0.887, 24.719], [0.333, 4.737, 17.428], [10.052, 8.362, 16.13], [10.1, 1.527, 16.162], [6.296, 5.601, 15.912], [9.106, 5.584, 16.764], [5.1, 2.963, 16.707], [1.978, 2.344, 20.086], [3.29, 9.913, 16.449], [9.268, 8.652, 13.048], [1.888, 4.859, 14.038], [5.694, 2.023, 20.508], [8.196, 4.891, 14.543], [2.051, 8.564, 18.249]]}, "structure_after_r2SCAN": {"cell_angstrom": [10.5, 10.5, 30.0], "elements": "O O O Si O O Si O O Si Si Si O O Si Si O Si O Si O Si Si Si O O Si O Si O O O Si Si O O Si O O Si O O Si O O O O O O O O O O Si O Si Si O O Si O O O O O O O O Si O O O O O O O Hf Hf Hf Hf Hf Hf O Hf O Hf O O O O Hf O Hf O O O Hf O O Hf O O O O O O Hf Hf O O O O Hf Hf O O O O O O O O O O Hf O O O O O Hf Hf Hf Hf O Hf O Hf O O O O O Hf Cs Tl O O Cs Cs Tl O Cs Tl Tl O", "tags": "100100001000001110111101111100100010100001000010111100110001100001110101211222212111111212221122221122111111212121212111212221212211222212121221111111111111", "positions_angstrom": [[1.164, 10.105, 12.752], [1.394, 6.51, 7.533], [8.62, 4.161, 5.275], [0.61, 6.37, 10.961], [8.257, 10.079, 8.815], [5.277, 7.773, 5.747], [3.845, 8.242, 6.315], [9.301, 0.424, 6.714], [3.944, 6.725, 12.098], [4.896, 7.31, 9.026], [1.675, 0.043, 8.901], [8.517, 4.153, 8.403], [9.757, 8.275, 7.447], [2.667, 0.768, 7.864], [8.394, 10.026, 10.452], [7.076, 2.334, 11.143], [5.713, 2.176, 12.056], [6.628, 7.547, 6.601], [4.408, 5.877, 9.659], [2.545, 0.027, 11.972], [4.043, 2.122, 10.001], [7.678, 7.928, 12.673], [4.367, 3.67, 6.318], [4.663, 8.201, 11.889], [9.985, 9.76, 10.773], [10.071, 5.287, 11.6], [8.463, 5.101, 11.296], [0.878, 7.661, 11.911], [2.022, 5.938, 6.15], [6.277, 7.185, 8.168], [7.59, 8.861, 11.214], [3.202, 4.806, 6.184], [3.911, 0.792, 6.853], [8.727, 9.536, 7.365], [6.522, 2.646, 9.635], [3.847, 7.892, 7.919], [0.035, 9.06, 12.139], [3.892, 2.138, 5.895], [4.679, 3.568, 7.907], [0.535, 7.675, 8.253], [0.061, 2.708, 6.444], [7.911, 3.61, 11.742], [7.195, 4.681, 5.946], [7.486, 8.92, 6.533], [1.434, 8.998, 8.497], [0.747, 5.16, 5.433], [7.649, 7.43, 14.274], [3.81, 9.864, 6.072], [10.507, 6.974, 9.604], [7.948, 0.983, 11.078], [5.926, 8.218, 12.887], [3.123, 1.526, 12.373], [7.202, 4.192, 7.484], [10.064, 4.243, 6.095], [7.745, 6.386, 11.932], [3.595, 5.548, 11.026], [5.148, 2.332, 8.836], [7.341, 6.294, 5.884], [0.371, 0.977, 8.7], [4.185, 2.479, 11.567], [2.242, 0.05, 10.397], [2.702, 7.331, 5.561], [9.688, 4.899, 7.546], [8.979, 2.593, 8.52], [5.714, 4.137, 5.468], [2.001, 5.576, 10.759], [3.912, 4.093, 11.71], [8.268, 5.034, 9.702], [9.943, 1.676, 7.568], [3.667, 9.411, 12.308], [5.21, 1.019, 7.849], [4.971, 8.319, 10.29], [10.083, 1.024, 24.759], [1.107, 3.48, 16.319], [8.256, 9.226, 19.098], [1.334, 3.418, 22.744], [3.086, 4.835, 23.225], [1.333, 2.172, 24.331], [8.339, 7.417, 24.334], [7.449, 5.862, 17.746], [6.585, 4.836, 23.224], [9.051, 0.612, 19.502], [6.049, 9.722, 15.835], [8.071, 8.088, 20.682], [7.046, 7.848, 17.235], [3.016, 6.93, 17.86], [1.749, 5.46, 18.922], [8.345, 8.666, 22.752], [9.956, 10.026, 21.053], [1.335, 5.945, 22.944], [10.086, 10.081, 23.237], [1.337, 8.667, 22.751], [1.326, 6.07, 20.744], [3.493, 7.428, 20.165], [10.089, 8.713, 24.714], [3.085, 8.715, 24.707], [8.335, 2.17, 24.329], [3.083, 3.468, 24.7], [0.418, 0.374, 18.817], [8.493, 4.13, 20.164], [10.084, 3.466, 24.705], [4.834, 0.697, 22.941], [8.253, 2.158, 20.396], [4.111, 7.638, 16.27], [6.118, 7.451, 20.555], [0.315, 7.682, 20.261], [4.881, 5.804, 20.43], [1.255, 9.414, 20.026], [4.836, 5.949, 22.936], [6.617, 9.859, 21.117], [6.582, 3.466, 24.695], [10.219, 4.97, 21.12], [3.083, 10.083, 23.234], [6.745, 9.811, 17.688], [3.09, 6.272, 24.753], [6.516, 4.717, 21.072], [8.337, 0.693, 22.945], [4.688, 5.7, 18.486], [3.126, 5.016, 21.152], [8.303, 6.38, 19.591], [3.084, 1.027, 24.756], [9.945, 3.707, 18.796], [1.332, 0.695, 22.946], [4.832, 3.423, 22.741], [6.584, 10.084, 23.233], [7.918, 0.891, 17.796], [6.586, 6.273, 24.752], [5.06, 9.85, 18.714], [8.34, 3.418, 22.743], [8.337, 5.946, 22.941], [6.01, 7.692, 15.51], [4.778, 9.063, 20.566], [4.833, 2.173, 24.325], [4.838, 7.419, 24.331], [10.085, 6.271, 24.757], [10.086, 4.832, 23.229], [1.612, 6.339, 16.585], [1.336, 7.418, 24.336], [2.995, 10.039, 20.99], [6.587, 8.715, 24.705], [7.23, 4.104, 18.537], [4.836, 8.671, 22.749], [6.582, 1.026, 24.754], [0.415, 4.848, 17.465], [10.111, 8.457, 16.185], [10.331, 1.581, 16.292], [6.35, 5.686, 15.985], [9.183, 5.686, 16.79], [5.214, 3.05, 16.785], [2.028, 2.484, 20.149], [3.363, 10.028, 16.571], [9.262, 8.661, 13.029], [2.049, 5.056, 14.152], [5.743, 2.181, 20.55], [8.223, 4.98, 14.61], [2.108, 8.693, 18.295]]}, "run_times": ["melt and quench of 2 cells with the learned potential PET-MAD, 64 runs (156 atoms): 1,880 to 4,487 s each on 4 vCPUs (AMD EPYC, Intel Xeon).", "r²SCAN relaxation, 124 runs (156 atoms): 123 to 1,184 s each on 16 vCPUs (AMD EPYC, Intel Xeon).", "HSE06 single point, 4 runs (156 atoms): 455 to 1,571 s each on 16 vCPUs (AMD EPYC, Intel Xeon)."]}